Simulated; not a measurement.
{"formula": "Ba3CaTi2O8", "space_group": "P-3m1", "property": "quasiparticle band gap", "method": {"name": "G₀W₀ from r²SCAN with the DFT code's correction for the incomplete basis, without phonons or spin–orbit coupling, but for the values that name the coupling", "program": "The DFT code, with the basis correction from", "known_error": "In our tests on 28 compounds of Ti, V or Cr, G₀W₀ from r²SCAN with the basis correction and the self-energy's diagonal alone missed 9 measured band gaps by 0.3 eV on average (by 6% in the median) and by 0.9 at worst, and was too wide in 7 and too narrow in 2. It lay from 0.27 eV below to 2.61 eV above the 19 measured optical gaps, which excitons can lower, and differed from them by 32% in the median. Spin–orbit coupling was included in 24 of those tests."}, "notes": ["For the gap with spin–orbit coupling, each band edge is moved as the coupling moves it in r²SCAN.", "Excitons absorb light below this gap: by some tens of meV in a covalent semiconductor, by up to several tenths of an eV in an oxide, and by 1 to 4 eV where molecular ions or separate groups, such as NO₂⁻ or VO₄³⁻, hold them."], "caution": "Some of these results are doubtful; see the notes after them.", "structure": {"cell": {"a": 5.973, "c": 7.56}, "sites": [["Ba", "1a", 0, 0, 0], ["Ba", "2d", "1/3", "2/3", 0.3462], ["Ca", "1b", 0, 0, 0.5], ["Ti", "2d", "1/3", "2/3", 0.79], ["O", "2d", "1/3", "2/3", 0.0252], ["O", "6i", 0.1717, 0.8283, 0.6937]], "relaxed_in": "r²SCAN", "starting_structure": "a calculated one from the Alexandria database"}, "values": {"band_gap_eV": 6.55, "gap_type": "indirect, but nearly direct", "valence_top_at": "A", "conduction_bottom_at": "Γ", "least_direct_gap_eV": 6.57, "least_direct_gap_at": "Γ", "numerical_error_eV": 0.25, "quasiparticle_weight_at_valence_top": 0.76, "quasiparticle_weight_at_conduction_bottom": 0.84, "gap_between_the_same_states_in_r²SCAN_eV": 5.09, "gap_between_the_same_states_with_bare_exchange_eV": null, "band_gap_with_spin_orbit_eV": 6.55, "gap_type_with_spin_orbit": "direct, or nearly so", "valence_top_with_spin_orbit_at": "Γ", "least_direct_gap_with_spin_orbit_eV": 6.55}, "ground_state": {"method": "r²SCAN", "program": "dft", "energy_above_hull_meV_per_atom": 9, "band_gap_eV": 5.06, "magnetic_order": "none"}, "notes_on_the_results": {"notes": ["Other k-points, in another valley or along a flat band, lie so near an edge in energy that whether the gap is direct is too close to tell. Taken at face value, the valence band is 0.01 eV lower at M than at A.", "In r²SCAN the valence-band top is at M, where G₀W₀'s band is too near its own top to tell which is higher.", "On 36 k-points, with the screening and the empty bands cut off at 100 eV, G₀W₀'s gap is an unconverged 6.14 eV between the final edge states. Extrapolating the mesh, from 18 and 36 points, changes that by 0.00 eV. The DFT code's own correction for the incomplete basis, taken from two further runs on that finer mesh, one without it and one with it and with the program's own choice of bands and screening cutoff, changes it by +0.41 eV. An edge lies between the mesh's points, where the correction is interpolated. The numerical error is about ±0.25 eV, mostly from the basis. The basis's share of that error isn't measured for this crystal, but is taken as 40% of the correction, and at least 0.25 eV.", "An edge lies at a k-point that only the coarser mesh has, so the gap with bare exchange isn't given.", "The compact d levels of Ti converge very slowly with the basis in GW, so where they form a band edge, the gap rests on the DFT code's correction for that basis, and may be off by a few tenths of an eV. Its accuracy isn't established for Ti, where the error may be larger.", "Spin–orbit coupling changes r²SCAN's gap by under 0.02 eV.", "As is usual, this G₀W₀ takes only the self-energy's diagonal, and linearises the quasiparticle equation. The weights Z are from the runs without the basis correction.", "The DFT code gives the quasiparticle levels and their correction for the basis, and our own scripts extrapolate them in k-points and interpolate them onto a denser mesh of k-points."]}, "run_times": {"this_property": ["G₀W₀@r²SCAN quasiparticle energies with their ground state (14 atoms, 18 k-points, 586 bands, 100 eV screening cutoff): 46 s on 4 vCPUs (Intel Xeon).", "G₀W₀@r²SCAN quasiparticle energies with their ground state (14 atoms, 36 k-points, 586 bands, 100 eV screening cutoff): 9 s on 16 vCPUs (AMD EPYC).", "r²SCAN single point with band energies, 2 runs (14 atoms, 36 k-points): 6 s (bands at 1 k-point) and 9 s (bands at 7 k-points) on 4 vCPUs (Intel Xeon).", "G₀W₀@r²SCAN quasiparticle energies without the basis correction, with their ground state (14 atoms, 36 k-points, 586 bands, 100 eV screening cutoff): 90 s on 4 vCPUs (Intel Xeon).", "G₀W₀@r²SCAN quasiparticle energies with the basis correction, with their ground state (14 atoms, 36 k-points, 375 bands, 100 eV screening cutoff): 77 s on 4 vCPUs (Intel Xeon).", "r²SCAN+SOC single point with band energies (14 atoms, 36 k-points, with a search for the band edges over many further k-points): 8 s on 16 vCPUs (AMD EPYC).", "Together these used 20 vCPU-minutes."]}}